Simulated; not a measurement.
{"formula": "Sr3Pd4Zn4", "space_group": "I-43m", "property": "electric field gradients and quadrupole couplings", "method": {"name": "r²SCAN", "program": "our DFT code", "known_error": "In our tests on 74 crystals, 83 quadrupole couplings of various elements lay typically 10% from the measured ones, and within 25% four times in five, though small ones can be far off."}, "notes": ["The gradients are for atoms at rest. Vzz is the tensor's principal value of largest size. A coupling is the size of eQVzz/h, for the isotope's tabulated quadrupole moment Q (Stone, IAEA, INDC(NDS)-0833, 2021).", "The gradient at Pd is what is left of large parts that cancel. In our repeats of gradients over 0.3 × 10²¹ V/m² that passed our other checks, our DFT code's and VASP's sizes differed by over a quarter at 3 of 36 sites of Pd and 12 of 55 of Pt."], "caution": "Some of these results are doubtful; see the notes after them.", "structure": {"cell": {"a": 7.851}, "sites": [["Sr", "6b", 0, 0.5, 0.5], ["Pd", "8c", 0.1286, 0.1286, 0.1286], ["Zn", "8c", 0.3089, 0.3089, 0.3089]], "relaxed_in": "r²SCAN", "starting_structure": "a calculated one from the Alexandria database"}, "values": {"sites": {"Sr": {"Vzz_1e21_V_per_m2": -8.98, "asymmetry": 0.0, "isotope": "87Sr", "quadrupole_coupling_size_MHz": 66.2, "highest_NQR_line_MHz": 11.0}, "Pd": {"Vzz_1e21_V_per_m2": -6.28, "asymmetry": 0.0, "isotope": "105Pd", "quadrupole_coupling_size_MHz": 100, "highest_NQR_line_MHz": 30.1}, "Zn": {"Vzz_1e21_V_per_m2": -7.78, "asymmetry": 0.0, "Vzz_axis": "along ⟨111⟩ (towards a neighbouring Pd)", "isotope": "67Zn", "quadrupole_coupling_size_MHz": 23.0, "highest_NQR_line_MHz": 6.89}}}, "ground_state": {"method": "r²SCAN", "program": "our DFT code", "energy_above_hull_meV_per_atom": 49, "magnetic_order": "none"}, "notes_on_the_results": {"notes": ["Among the atoms of Zn, Vzz lies along 4 different directions.", "At Sr and Pd, a coarser mesh of k-points may change the gradient by up to a quarter, or by 0.04 × 10²¹ V/m² where it is small."]}, "run_times": {"this_property": ["Our DFT code, r²SCAN single point with electric field gradients, 2 runs (11 atoms): 37 s (8×8×8 k-mesh) and 64 s (10×10×10 k-mesh) on 4 vCPUs (Intel Xeon)."]}}